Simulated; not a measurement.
{"formula": "InTe2O5F", "space_group": "C222_1", "property": "relaxed structure and formation energy", "method": {"name": "r²SCAN", "program": "our DFT code", "known_error": "On oxides and halides in our tests, it missed measured formation enthalpies by 0.07 eV per atom and volumes by 1% on average. Its competing phases and elements may have used any of our builds. Put on one zero, their energies agreed within 0.13 meV per atom in nine of ten, but about one magnetic run in fifty ended in another state."}, "notes": ["A learned potential took the relaxation's first steps, and DFT finished it. No distortion of lower symmetry was looked for, except any that an order of spins or orbitals brings, so the crystal may be unstable against one.", "The values with spin–orbit coupling rest on a further run, with no atom moved. All the others leave it out. In our tests on six compounds, our DFT code and VASP differed by 0.01 eV per atom on average in the coupling's effect on the formation energy.", "The hull is built from a list of measured and predicted phases of these elements, in the same method. Most of those were relaxed by a learned potential and then loosely by DFT, which in a few left the potential's cell as it was.", "A label such as Te1 counts that element's sites, in the structure's order.", "Our list of phases has no other structure of this formula, so none was compared.", "The gap in r²SCAN is typically 20 to 30% too narrow, by our tests."], "structure": {"cell": {"a": 7.054, "b": 11.379, "c": 13.249}, "sites": [["In", "8c", 0.1481, 0.0979, 0.374], ["Te", "8c", 0.0866, 0.2311, 0.6088], ["Te", "8c", 0.177, 0.4477, 0.3538], ["O", "8c", 0.0168, 0.2172, 0.4737], ["O", "8c", 0.0554, 0.0431, 0.8742], ["O", "8c", 0.1384, 0.4016, 0.5854], ["O", "8c", 0.1527, 0.2661, 0.8372], ["O", "8c", 0.1844, 0.4834, 0.2161], ["F", "4a", 0.735, 0, 0], ["F", "4b", 0, 0.1752, 0.25]], "relaxed_in": "r²SCAN", "before_relaxation": {"source": "a measured one from the Crystallography Open Database", "space_group": "C222_1", "cell": {"a": 6.964, "b": 11.3, "c": 13.088}, "sites": [["In", "8c", 0.1482, 0.0979, 0.3735], ["Te", "8c", 0.0889, 0.2326, 0.6088], ["Te", "8c", 0.177, 0.4468, 0.3546], ["O", "8c", 0.0165, 0.2187, 0.4733], ["O", "8c", 0.0547, 0.0435, 0.8749], ["O", "8c", 0.1389, 0.4025, 0.5854], ["O", "8c", 0.1508, 0.2657, 0.8358], ["O", "8c", 0.1843, 0.4819, 0.2162], ["F", "4a", 0.7328, 0, 0], ["F", "4b", 0, 0.175, 0.25]]}}, "values": {"formation_energy_eV_per_atom": -1.498, "energy_above_hull_meV_per_atom": 0, "cohesive_energy_eV_per_atom": 3.94, "band_gap_eV": 3.83, "gap_is_direct": false, "least_direct_gap_eV": 3.99, "density_g_per_cm3": 5.86, "volume_Å3_per_atom": 14.77, "magnetic_order": "none", "formation_energy_with_spin_orbit_eV_per_atom": -1.485, "band_gap_with_spin_orbit_eV": 3.77, "least_direct_gap_with_spin_orbit_eV": 3.91, "dimensions_of_bonding": 3, "is_polar": false, "nearest_neighbours_Å": {"Te–O": 1.86, "In–O": 2.11, "In–F": 2.14}, "neighbours": {"In": "4 O (1 at 2.11, 1 at 2.13 and 2 at 2.15 Å) and 2 F at 2.14 and 2.17 Å [InO₄F₂ octahedron, angles 81 to 107°]", "Te1": "4 O (3 at 1.86 to 2.00 and 1 at 2.37 Å)", "Te2": "3 O (1 at 1.87 and 2 at 1.91 Å) [TeO₃ trigonal pyramid]", "O1, O4 and O5": "1 Te at 1.86 to 1.88 Å and 1 In at 2.11 to 2.15 Å (Te–O–In 123 to 134°)", "O2": "2 Te at 1.91 and 2.37 Å and 1 In at 2.15 Å", "O3": "2 Te at 1.91 and 2.00 Å (146° apart)", "F1 and F2": "2 In at 2.14 to 2.17 Å (131 to 135° apart)"}, "shortest_distances_of_other_pairs_Å": {"In–In": 3.89}, "lowest_mixture_of_other_formulas": [{"formula": "In(TeO3)F", "space_group": "P2_1/c", "share_of_atoms": 0.667, "formation_energy_eV_per_atom": -1.718, "structure_is_from": "the Materials Project"}, {"formula": "TeO2", "space_group": "P4_32_12", "share_of_atoms": 0.333, "formation_energy_eV_per_atom": -1.056, "structure_is_from": "the Materials Project"}], "energy_above_that_mixture_meV_per_atom": -1}, "measured": ["Measured at an unlisted temperature: a = 6.964 Å, b = 11.300 Å and c = 13.088 Å (Acta Crystallographica C, 2013; COD 2018956). The relaxed volume is 3.3% larger. In the measured cell, the relaxed fractional coordinates put every atom within 0.03 Å of its measured place.", "Measured: volume 14.30 Å³/atom (293 K, diffraction)."], "notes_on_the_results": {"notes": ["Through its 4 O and 2 F, In shares corners with 2 In (In–F–In 131 to 135°) and 5 Te. Through its 4 O, Te1 shares corners with 3 In and 2 Te (Te–O–Te 112 to 146°). Through its 3 O, Te2 shares corners with 2 In and 2 Te (Te–O–Te 112 to 146°).", "The formation energy is relative to tetragonal In, trigonal Te, O₂ molecules and F₂ molecules.", "The relaxed crystal is itself among the listed phases, one from the Materials Project, and the Materials Project or the COD lists a sample in its space group.", "No moments survive from a start with parallel spins.", "The band gap is indirect, from the zone-boundary point k = (0.5, 0.5, 0) to the zone-boundary point k = (0, 1, 0). The least direct gap lies at a point near k = (0.5, 0.26, 0.03). Here k is in the reciprocal axes of the conventional cell."]}, "run_times": {"relaxation_and_ground_state": ["The learned potential PET-MAD, first guess at the structure, which DFT may not use (36 atoms): 21 s on 4 vCPUs (AMD EPYC).", "Our DFT code, r²SCAN single point, 2 runs (36 atoms, 16 k-points): 25 s and 52 s (spin-polarised) on 4 vCPUs (AMD EPYC).", "Our DFT code, r²SCAN single point (36 atoms, 96 k-points): 25 s on 16 vCPUs (AMD EPYC).", "Our DFT code, r²SCAN relaxation (36 atoms, 16 k-points, 9 steps): 27 s on 16 vCPUs (AMD EPYC).", "Our DFT code, r²SCAN single point with band energies, 3 runs (36 atoms, 16 k-points): from 26 s (bands at 27 k-points) to 39 s (bands at 48 k-points) on 16 vCPUs (AMD EPYC), summing to 96 s.", "Our DFT code, r²SCAN+SOC single point with band energies (36 atoms, 16 k-points, bands at 11 k-points): 50 s on 16 vCPUs (AMD EPYC).", "Together these used 59 vCPU-minutes."]}}